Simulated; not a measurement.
{"formula": "LaBiMn2O6", "space_group": "Pmc2_1", "property": "magnetocrystalline anisotropy and orbital moments", "method": {"name": "r²SCAN with spin–orbit coupling, by second variation with a local stand-in for r²SCAN's exchange–correlation kernel in the spins' response", "program": "dft", "known_error": "On insulators with first-row d³ or high-spin d⁵ ions in our tests, it missed the measured anisotropy by up to 0.35 meV per magnetic atom."}, "notes": ["The finest k-mesh has 1,960 points, with 139 empty bands and a smearing of 0.1 eV.", "An element's sites are numbered as they come in the structure.", "The remaining notes are on the crystal's structure and ground state.", "In our tests on oxides, the gap in r²SCAN with a U missed measured ones by 0.5 eV on average, and was about as often too wide as too narrow.", "r²SCAN+U can choose the wrong magnetic order, or give one to a crystal that really has none."], "caution": "Some of these results are doubtful; see the notes after them.", "structure": {"cell": {"a": 7.655, "b": 5.497, "c": 5.834}, "sites": [["La", "2a", 0, 0.2396, 0], ["Bi", "2b", 0.5, 0.2589, 0.1255], ["Mn", "4c", 0.2519, 0.249, 0.5573], ["O", "2a", 0, 0.3286, 0.5736], ["O", "2b", 0.5, 0.1553, 0.5265], ["O", "4c", 0.2095, 0.0315, 0.2444], ["O", "4c", 0.2937, 0.4675, 0.8707]], "relaxed_in": "r²SCAN+U (U = 1.7 eV on Mn)", "starting_structure": "a calculated one from the Alexandria database"}, "values": {"anisotropy_constant_MJ_per_m3": null}, "ground_state": {"method": "r²SCAN+U", "program": "dft", "energy_above_hull_meV_per_atom": 21, "magnetic_order": "ferromagnetic"}, "notes_on_the_results": {"notes": ["None of the figures below is given as a value, since r²SCAN loses the gap that the crystal has in its ground state.", "Spin–orbit coupling is added to the collinear state by second variation. In r²SCAN the spin moments within atomic spheres are Mn 3.30, O1 0.03, O3 0.05, O4 0.05 μB. This calculation leaves out the U, so its moments and gap differ from the ground state's. The net spin moment gives μ₀M = 0.76 T.", "The easiest direction comes out as c. Spins along a cost 0.149 meV per magnetic atom more, and along b, the hardest, 0.218. The barrier between the first two is K = 0.388 MJ/m³, to within about 0.026 from the k-points and their smearing.", "Orbital moments within atomic spheres, in second variation, with the spins along c and then along a, and positive where parallel to the atom's spin: Mn −0.018 and −0.010; O2 0.001 and −0.003 μB.", "The remaining notes are on the crystal's structure and ground state.", "The gap depends on the magnetic order: on the k-points of the final runs in r²SCAN+U, an order with opposed spins at +9.6 meV per Mn has a gap about 1.1 eV wider than the given order's."]}, "run_times": {"this_property": ["r²SCAN single point with force-theorem magnetic anisotropy, 3 runs (20 atoms, spin-polarised): from 62 s (64 k-points) to 10 min (245 k-points, 1,960-point k-mesh for the non-self-consistent bands) on 16 vCPUs (AMD EPYC), summing to 13 min.", "pymatgen, Ewald sums of magnetic dipoles: 1 s on 4 vCPUs (AMD EPYC).", "Together these used 3.6 vCPU-hours."]}}